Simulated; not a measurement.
{"formula": "Co2Nb2O7", "space_group": "C2/m", "property": "effective masses", "method": {"name": "r²SCAN+U without spin–orbit coupling or phonons, as the bare bands' conductivity masses, averaged over each edge's carriers at 300 K", "program": "The DFT code and BoltzTraP2 26.3.1"}, "notes": ["A carrier's mass is the harmonic mean over directions.", "The distance to the next band is the least at one k-point, among the states within 0.1 eV of the edge.", "The moments are held in their order, which a real crystal may have lost at 300 K. Another order, even of nearly the same energy, can halve or double a heavy mass.", "Values are capped at 50 mₑ. A heavier mass is only rough, and the interpolation's noise can make it far too light.", "These masses can depend strongly on the U, and with the same U two codes differed by a quarter in one of our tests. Real carriers in such a crystal may hop as small polarons, which are left out.", "The remaining notes are on the crystal's structure and ground state.", "In our tests on oxides, the gap in r²SCAN with a U missed measured ones by 0.5 eV on average, and was about as often too wide as too narrow.", "r²SCAN+U can choose the wrong magnetic order, or give one to a crystal that really has none."], "caution": "Some of these results are doubtful; see the notes after them.", "structure": {"cell": {"a": 6.656, "b": 8.522, "c": 5.285, "beta": 101.14}, "sites": [["Co", "4g", 0, 0.3108, 0], ["Nb", "4i", 0.2558, 0, 0.3997], ["O", "2c", 0, 0, 0.5], ["O", "4i", 0.4404, 0, 0.7295], ["O", "8j", 0.227, 0.1825, 0.2118]], "relaxed_in": "r²SCAN+U (U = 2.3 eV on Co)", "starting_structure": "a guess, made by putting other elements into a known structure and scaling its cell"}, "values": {"electron_mass_mₑ": 2.3, "electron_masses_by_direction_mₑ": {"at 13° from the normal to the bc plane": 1.3, "at 13° from c": 1.9, "along b": "over 50"}, "electron_density_of_states_mass_mₑ": 3.8, "effective_density_of_conduction_states_at_300_K_per_cm3": 1.8e+20, "distance_to_the_next_conduction_band_of_its_spin_eV": 0.06, "hole_mass_mₑ": 6.8, "hole_masses_by_direction_mₑ": {"along b": 3.6, "along c": 9.6, "normal to the bc plane": 16}, "hole_density_of_states_mass_mₑ": 7.4, "effective_density_of_valence_states_at_300_K_per_cm3": 5.1e+20, "distance_to_the_next_valence_band_of_its_spin_eV": 0.06}, "ground_state": {"method": "r²SCAN+U", "program": "dft", "energy_above_hull_meV_per_atom": 84, "magnetic_order": "antiferromagnetic"}, "notes_on_the_results": {"notes": ["Electrons: 1.31 mₑ at 13° from the normal to the bc plane, 1.87 at 13° from c and 190 along b, with a harmonic mean of 2.30. Their density-of-states mass, with all bands and valleys, is 3.78 mₑ. At the edge's own wavevector, the next band of its spin lies 0.17 eV higher. Among the states within 0.1 eV of the edge, that vertical distance falls to about 0.06 eV.", "The magnetic cell is twice as large as the crystal's primitive cell. That folds the bands, so the next band can be the same one, brought from another wavevector."], "on_the_method": {"known_error": "We have no test on magnets or on bands as narrow as its holes', whose masses depend strongly on the functional and the U, and whose real carriers often hop as small polarons."}}, "run_times": {"this_property": ["r²SCAN+U single point with band energies, 6 runs (22 atoms, 144 k-points, spin-polarised): from 17 s (bands at 2 k-points) to 78 s (bands at 262 k-points) on 16 vCPUs (AMD EPYC), summing to 4.7 min.", "BoltzTraP2, band interpolation and Boltzmann transport (22 atoms, 16 bands, 577 irreducible k-points): 7 s on 4 vCPUs (AMD EPYC).", "Together these used 76 vCPU-minutes."]}}